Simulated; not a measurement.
{"step": "CH2OH* → HCHO* + H*", "face": "IrAl(110)", "about": "Part of a network of reactions for the thermal atomic layer deposition of IrAl on itself. The slab was cut from the crystal at rev-vdW-DF2's lattice (a = 3.006 Å), and is 6.5 Å thick, with its lowest 50% of atoms held and Al and Ir outermost. In rev-vdW-DF2 it had the lowest surface energy, by only 1 to 3%, of 8 endings of 5 low-index faces that aren't polar, each in its smallest cell, at chemical potentials midway between those of the film's equilibria with its two neighbouring solids. In rev-vdW-DF2's tests of this slab with Cl, CO and an adatom, a finer k-mesh than the energies' moved an energy of adsorption by up to 0.04 eV (2.2%), a wider cell (where the site was the same) by 0.02 eV (1.0%), and more held layers by 0.08 eV (4.1%), where the percentages are of those energies' mean size.", "method": "Plane-wave PAW DFT in our DFT code. rev-vdW-DF2 made the structures and vibrations, from starts that learned potentials proposed, and r²SCAN+rVV10, optB88-vdW and RPBE are single points on those structures. optB88-vdW is close kin to rev-vdW-DF2, so their agreement shows little, and RPBE has no dispersion, so it binds large fragments too weakly. A star marks what is adsorbed. Each fragment is alone in its cell on a clean face, where a film that grows is crowded and rough. Energies are electronic, with no zero-point energy unless they say so. The slab is Al32Ir32, with its lowest 32 atoms held, in a cell of 1.02 nm² by 22.5 Å, with a dipole correction. Its k-mesh is 2×2 shifted for structures and 3×3 for energies, which are extrapolated from a Gaussian smearing of 0.2 eV. Each energy had a search for lower electronic states. rev-vdW-DF2's also tested for a magnet, and the other methods have spin only where it found one. Wavenumbers are with the slab held still, so by the reduced mass the stretch of a bond to one of its atoms is too low, by up to about half where that atom is much the lighter. Reactants and products are each at their lowest found, and apart, from runs that aren't among those timed here. Atoms count as bonded within 1.22 times the sum of their covalent radii plus 0.1 Å, and hollows of different stacking aren't told apart.", "search": "The learned potential PET-MAD began 18 scans and 40 guesses with the bonds half made, and refined the lowest, which it also tried at 24 other places. Another learned potential climbed from 32 copies of the lowest tops. DFT tried 2 of the lowest paths, and a lower one may exist. Moves between sites and conformers are taken to be faster than the step. One calculator jumped between all these structures, which is the likely cause of any warning on its trajectory's energy.", "known_errors": ["Against 15 barriers of small molecules on Ru, Rh, Ir and NiAl, derived from measurements (three are those of functionals that match molecular beams, one of them RPBE), the mean absolute error was 0.41 eV (46% of the mean size) in rev-vdW-DF2, 0.50 (55%) in r²SCAN+rVV10, 0.35 (39%) in optB88-vdW and 0.16 (18%) in RPBE. On average rev-vdW-DF2 put the 7 from the gas 0.56 eV (77%) too low, the 5 splittings on the surface 0.29 eV (31%) too low and the 3 recombinations 0.28 eV (22%) too high. In rev-vdW-DF2, 29 differences between them of over 0.2 eV (0.87 on average) were 58% off, and 86% had the right sign. So rev-vdW-DF2 missed our pass mark (0.2 eV and 25%, with differences under 50% off and 85% right in sign). RPBE met it. Trends between faces are barely tested. No measured case had a halogen, a precursor or a large ligand, or was on Mo or a silicide.", "A random 162 steps were searched again on PET-MAD alone, about three times as hard and from another seed. In rev-vdW-DF2 its top was over 0.1 eV lower (about 14% of a typical barrier) in 24, and that much higher in 11. Only 10 of the lower ones were converged saddles that lead to the products, and those were at most 0.5 eV lower.", "As a test of the program alone, VASP made r²SCAN+rVV10 single points on the same structures for 1099 steps of smaller fragments without spin. Its barriers differed from our DFT code's by a mean 0.004 eV (0.6% of their mean size), and by at most 0.03."], "outcome": "The top is a saddle that was converged on DFT's forces, with a negative curvature along its mode. DFT relaxations from its two sides gave the structures before and after it. Those could stop at 0.05 eV/Å, so either may be a shelf and no true minimum.", "top_above_the_reactants_eV": {"rev-vdW-DF2": 0.45, "r²SCAN+rVV10": 0.5, "optB88-vdW": 0.49, "RPBE": 0.53, "range": "0.08 eV, 16% of their mean size (0.05 eV without RPBE)"}, "reaction_energy_eV": {"rev-vdW-DF2": -0.36, "r²SCAN+rVV10": -0.43, "optB88-vdW": -0.34, "RPBE": -0.2, "range": "0.23 eV, 69% of their mean size (0.09 eV without RPBE)", "signs": "agree"}, "rates": {"about": "By transition-state theory, at kT/h over the highest in free energy of the top and the two sides, with no tunnelling, diffusion or count of equivalent paths. Where two fragments meet, a constant is per site, and is to be multiplied by both coverages. The adsorbate's atoms vibrate harmonically on a rigid slab, with imaginary modes and those under 50 cm⁻¹ raised to that, which understates the entropy of what is loosely bound.", "°C": [200, 300, 400], "forward": {"rev-vdW-DF2_zero_point_change_to_the_top_eV": -0.18, "rev-vdW-DF2_prefactor_over_the_top_at_300_°C_per_s": "3.3e+12", "log10_rate_constant_per_s": {"rev-vdW-DF2": [9.6, 10.1, 10.5], "r²SCAN+rVV10": [9.1, 9.7, 10.2], "optB88-vdW": [9.2, 9.8, 10.2], "RPBE": [8.7, 9.4, 9.9], "range": [0.9, 0.7, 0.6], "range_without_RPBE": [0.5, 0.4, 0.3]}}, "backward": {"rev-vdW-DF2_zero_point_change_to_the_top_eV": -0.05, "rev-vdW-DF2_prefactor_over_the_top_at_300_°C_per_s": "3.8e+12", "log10_rate_constant_per_s": {"rev-vdW-DF2": [4.4, 5.9, 6.9], "r²SCAN+rVV10": [3.2, 4.8, 6.0], "optB88-vdW": [4.3, 5.7, 6.8], "RPBE": [5.3, 6.6, 7.5], "range": [2.1, 1.8, 1.5], "range_without_RPBE": [1.2, 1.1, 0.9]}}}, "in_rev-vdW-DF2": {"apart": {"CH2OH*": "C to 1 Ir; O to 1 Al", "HCHO*": "C to 1 Ir; O to 1 Al and 1 Ir", "H*": "H to 1 Ir"}, "along_the_path": {"before": {"eV_against_the_top_on_the_structures_mesh": -0.45, "parting_O4–H5_Å": 0.98, "bonded": "C to 1 Ir; O to 1 Al"}, "top": {"eV_against_the_top_on_the_structures_mesh": 0.0, "parting_O4–H5_Å": 1.33, "bonded": "C to 1 Ir; O to 1 Al; H to 1 Ir"}, "after": {"eV_against_the_top_on_the_structures_mesh": -0.87, "parting_O4–H5_Å": 3.31, "bonded": "C to 1 Ir; O to 1 Al and 1 Ir; H to 1 Ir"}}, "at_the_top": {"bonds_to_the_slab_Å": {"C1–Ir(s)": [2.17], "O4–Al(s)": [1.88], "H5–Ir(s)": [1.87]}, "own_bonds_Å": {"C1–H2": 1.1, "C1–H3": 1.1, "C1–O4": 1.44}, "bader_charge_e": -0.64, "bader_charges_e": {"C1": 0.24, "H2": 0.05, "H3": 0.01, "O4": -1.15, "H5": 0.2}, "work_function_eV": {"clean": 5.22, "with_it": 5.15}, "d_band_centre_of_the_bonded_atoms_when_clean_eV": -1.69, "largest_move_of_a_slab_atom_Å": 0.2, "wavenumbers_cm-1": "1140i 149 224 281 407 522 666 885 932 1068 1145 1180 1405 2923 2984", "structure_Å": "C1 0.00 0.00 1.82; H2 -0.94 0.00 2.39; H3 0.71 0.67 2.32; O4 0.52 -1.35 1.85; H5 1.72 -1.36 1.26; Ir(s) -0.68 0.63 -0.14; Al(s) 0.08 -1.96 0.13; Ir(s) 2.77 -1.80 -0.23"}}, "run_times": ["a search for a fragment's poses with the learned potential PET-MAD (69 atoms): 115 s on 16 vCPUs (AMD EPYC).", "a search for a step's saddles with the learned potential PET-MAD (69 atoms): 366 s on 16 vCPUs (Intel Xeon).", "rev-vdW-DF2 search for a saddle and its ends in our DFT code, with the learned potential PET-MAD choosing the steps (69 atoms): 1,293 s on 16 vCPUs (Intel Xeon).", "rev-vdW-DF2 relaxation of a slab in our DFT code (64 atoms): 18 s on 16 vCPUs (AMD EPYC).", "rev-vdW-DF2 single point on a slab in our DFT code, with a search for lower electronic states, 3 runs (64 to 69 atoms): 18 to 173 s each on 16 vCPUs (AMD EPYC).", "r²SCAN+rVV10 single point on a slab in our DFT code, with a search for lower electronic states, 2 runs (64 to 69 atoms): 67 to 86 s each on 16 vCPUs (AMD EPYC).", "optB88-vdW single point on a slab in our DFT code, with a search for lower electronic states, 2 runs (64 to 69 atoms): 24 to 48 s each on 16 vCPUs (AMD EPYC, Intel Xeon).", "RPBE single point on a slab in our DFT code, with a search for lower electronic states, 2 runs (64 to 69 atoms): 18 to 27 s each on 16 vCPUs (AMD EPYC).", "searches for saddles and their ends with a learned potential, and not DFT (69 atoms): 7 s on one shared H100.", "rev-vdW-DF2 force constants of an adsorbate by finite differences in our DFT code (69 atoms): 367 s on 16 vCPUs (AMD EPYC)."]}